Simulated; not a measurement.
{"formula": "Bi2CoPd3O8", "space_group": "P-1", "property": "orbital make-up of the electronic states", "method": {"name": "r²SCAN+U (U = 2.3 eV on Co), with Löwdin's projections of the states", "program": "our DFT code", "known_error": "In our tests on eleven compounds of Cr to Ni, VASP's U, which acts on other orbitals than our DFT code's, gave the d states 1 to 9 points more of the valence edge, in one made the lowest empty state another band's, and moved the d states' centre up by up to 0.4 eV and the anion's p down by up to 0.6 in the five where those were compared, while another choice of orbitals often changes a share by 10 to 60% of itself."}, "notes": ["Our DFT code projects the states on free atoms' orbitals, made orthogonal by Löwdin's method, and our own script averages over energy, so counts and shares are approximate.", "A shell's centre is the mean energy of the middle 80% of its filled states, over all its element's atoms, and its marks are the means around their 10% and 90% points. Its count includes its share of the bonds, so a formally empty shell has one too.", "What a shell has below the lowest energy that is counted, as in the 2s bands of N, O and F, is left out, so its count can be short.", "Energies are from the Fermi level, and states are counted down to −12 eV, or −17 for Bi 6s. A shell may have gaps between its marks, so its centre is a mean and needn't be a level. Weight in a distant band can pull a mark far out, and the centre too.", "The U lowers the filled states of the shell that it acts on and raises the empty ones, so these figures depend on its size.", "Densities of states are of both spins, and are converged to about 5%, except beside narrow peaks and in dips. Those at the Fermi level are averaged over about 0.1 eV, so beside a steep edge they take in its tail.", "The rest of the states lies in shells that aren't named, such as most elements' outer s, or in no orbital, as between the atoms. Most metals' empty p shells aren't projected on, so their neighbours' counts and shares take in part of that weight.", "These states are calculated without spin–orbit coupling, which would split Bi 6p."], "caution": "The crystal's structure or ground state is in some doubt; see the notes after the results.", "structure": {"cell": {"a": 5.433, "b": 5.915, "c": 6.503, "alpha": 114.77, "beta": 96.78, "gamma": 109.14}, "sites": [["Bi", "2i", 0.3623, 0.7546, 0.6592], ["Co", "1a", 0, 0, 0], ["Pd", "1b", 0, 0, 0.5], ["Pd", "1c", 0, 0.5, 0], ["Pd", "1e", 0.5, 0.5, 0], ["O", "2i", 0.0213, 0.3534, 0.231], ["O", "2i", 0.1376, 0.903, 0.2199], ["O", "2i", 0.3405, 0.358, 0.6514], ["O", "2i", 0.3644, 0.1445, 0.9942]], "relaxed_in": "r²SCAN+U (U = 2.3 eV on Co)", "starting_structure": "a guess, made by putting other elements into another crystal's structure, and relaxing or resizing it with learned potentials"}, "values": {"filled_shells": {"Bi 6s": {"electrons_per_atom": 1.8, "centre_eV": -9.03, "lower_mark_eV": -10.6, "upper_mark_eV": -2.1}, "Bi 6p": {"electrons_per_atom": 1.4, "centre_eV": -4.16, "lower_mark_eV": -6.6, "upper_mark_eV": -1.1}, "Co 3d": {"electrons_per_atom": 7.2, "centre_eV": -2.59, "lower_mark_eV": -5.5, "upper_mark_eV": -1.0}, "Pd 4d": {"electrons_per_atom": 8.4, "centre_eV": -2.91, "lower_mark_eV": -6.0, "upper_mark_eV": -0.9}, "O 2p": {"electrons_per_atom": 4.9, "centre_eV": -3.85, "lower_mark_eV": -6.5, "upper_mark_eV": -1.1}}, "states_at_the_fermi_level_per_eV_per_atom": 0.2, "mean_states_per_eV_per_atom_in_ranges_from_the_fermi_level": {"−1.5 to 0 eV": 0.71, "−0.3 to 0 eV": 0.39, "0 to 0.3 eV": 0.076, "0 to 1.5 eV": 0.06}, "shares_at_the_fermi_level_percent": {"O 2p": 42, "Pd 4d": 39, "Co 3d": 6, "Bi 6s": 6, "Bi 6p": 3, "the rest": 5}, "states_at_the_fermi_level_per_eV_per_atom_of_its_element": {"Bi 6s": 0.082, "Bi 6p": 0.038, "Co 3d": 0.17, "Pd 4d": 0.37, "O 2p": 0.15}}, "ground_state": {"method": "r²SCAN+U", "program": "our DFT code", "energy_above_hull_meV_per_atom": 0, "magnetic_order": "none"}, "notes_on_the_results": {"notes": ["Within 1.5 eV of the Fermi level the density of states, per eV and atom and averaged over about 0.1 eV, is highest (1.39) at the lower end of that range. Unaveraged, it is under 0.002, as in a gap or a very light band, from about +0.85 to +1.30 eV.", "The remaining notes are on the crystal's structure and ground state.", "The ground state's Fermi level lies about 0.8 eV below a gap of about 0.5 eV, with 1 hole between them for every 14 atoms.", "The crystal comes out as a metal with its U, which suits insulators: a U favours moments, and an order of charges or orbitals that would open a gap can be missed."]}, "run_times": {"this_property": ["Our DFT code, r²SCAN+U single point with density of states (14 atoms, 7×7×7 k-mesh, 2,352-point k-mesh for the density of states): 1.8 min on 16 vCPUs (AMD EPYC)."]}}